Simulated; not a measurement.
{"formula": "CsNa2Cl3·2H2O", "space_group": "C2/c", "property": "infrared spectrum", "method": {"name": "r²SCAN, from the harmonic vibrations at Γ and the Born charges", "program": "dft", "known_error": "In our tests of r²SCAN on 200 measured infrared and Raman lines of 41 crystals, half of the frequencies were within 1.6% and nine in ten within 7%, soft ones worst, but no intensity was compared with a measurement."}, "notes": ["By symmetry, the optical modes are 14Ag + 16Bg, seen in Raman spectra alone; and 19Au + 20Bu, seen in infrared spectra alone.", "Only a few kinds of bond are examined in naming a mode's motion, so it may also stretch others.", "The lines are at their harmonic, transverse frequencies. Stability away from Γ wasn't calculated. Intensities are areas, averaged over directions and for a mole of the formula as it's written. A relative one has the largest as 100, and is null where symmetry forbids the line. Brackets give the direction of the field that is absorbed. Only the main shares of the kinetic energy are given.", "Harmonic stretches of bonds to H lie several per cent above the real ones.", "The remaining notes are on the crystal's structure and ground state.", "The gap in r²SCAN is typically 20 to 30% too narrow, by our tests."], "caution": "Some of these results are doubtful; see the notes after them.", "values": {"infrared_active_lines": 39, "strongest_line_cm-1": 3456, "its_intensity_km_per_mol": 1663, "total_intensity_km_per_mol": 5698, "highest_polar_longitudinal_frequency_cm-1": 3585, "lines": [{"frequency_cm-1": 41, "symmetry": "Bu (⊥ b)", "relative_intensity": 0, "raman_active": false, "kinetic_energy": "Cs 84%"}, {"frequency_cm-1": 42, "symmetry": "Au (∥ b)", "relative_intensity": 0, "raman_active": false, "kinetic_energy": "Cs 93%"}, {"frequency_cm-1": 48, "symmetry": "Bu (⊥ b)", "relative_intensity": 0, "raman_active": false, "kinetic_energy": "Cs 59%, Cl 24%"}, {"frequency_cm-1": 62, "symmetry": "Au (∥ b)", "relative_intensity": 0, "raman_active": false, "kinetic_energy": "Cs 54%, Cl 23%"}, {"frequency_cm-1": 65, "symmetry": "Au (∥ b)", "relative_intensity": 0, "raman_active": false, "kinetic_energy": "Cs 94%"}, {"frequency_cm-1": 67, "symmetry": "Bu (⊥ b)", "relative_intensity": 0, "raman_active": false, "kinetic_energy": "Cs 35%, Cl 33%, O 17%"}, {"frequency_cm-1": 83, "symmetry": "Bu (⊥ b)", "relative_intensity": 0, "raman_active": false, "kinetic_energy": "Na 29%, Cl 27%, Cs 24%"}, {"frequency_cm-1": 83, "symmetry": "Ag", "relative_intensity": null, "raman_active": true, "kinetic_energy": "Cl 65%, O 28%"}, {"frequency_cm-1": 85, "symmetry": "Bg", "relative_intensity": null, "raman_active": true, "kinetic_energy": "Cl 73%"}, {"frequency_cm-1": 92, "symmetry": "Ag", "relative_intensity": null, "raman_active": true, "kinetic_energy": "Cl 66%, Na 33%"}, {"frequency_cm-1": 93, "symmetry": "Bg", "relative_intensity": null, "raman_active": true, "kinetic_energy": "Cl 64%, O 18%, Na 16%"}, {"frequency_cm-1": 100, "symmetry": "Bu (⊥ b)", "relative_intensity": 0, "raman_active": false, "kinetic_energy": "Cl 46%, Na 27%, O 24%"}, {"frequency_cm-1": 100, "symmetry": "Au (∥ b)", "relative_intensity": 0, "raman_active": false, "kinetic_energy": "Cl 74%"}, {"frequency_cm-1": 105, "symmetry": "Ag", "relative_intensity": null, "raman_active": true, "kinetic_energy": "Cl 94%"}, {"frequency_cm-1": 110, "symmetry": "Au (∥ b)", "relative_intensity": 2, "raman_active": false, "kinetic_energy": "Cl 42%, Na 32%, O 21%"}, {"frequency_cm-1": 112, "symmetry": "Bg", "relative_intensity": null, "raman_active": true, "kinetic_energy": "Cl 85%"}, {"frequency_cm-1": 115, "symmetry": "Bu (⊥ b)", "relative_intensity": 0, "raman_active": false, "kinetic_energy": "Cl 59%, Na 25%"}, {"frequency_cm-1": 115, "symmetry": "Bg", "relative_intensity": null, "raman_active": true, "kinetic_energy": "Cl 41%, O 38%, Na 18%"}, {"frequency_cm-1": 123, "symmetry": "Au (∥ b)", "relative_intensity": 0, "raman_active": false, "kinetic_energy": "Na 48%, Cl 38%"}, {"frequency_cm-1": 125, "symmetry": "Au (∥ b)", "relative_intensity": 0, "raman_active": false, "kinetic_energy": "Cl 47%, Na 26%, O 23%"}, {"frequency_cm-1": 129, "symmetry": "Ag", "relative_intensity": null, "raman_active": true, "kinetic_energy": "Cl 71%, O 16%"}, {"frequency_cm-1": 140, "symmetry": "Bu (⊥ b)", "relative_intensity": 3, "raman_active": false, "kinetic_energy": "Cl 81%"}, {"frequency_cm-1": 146, "symmetry": "Ag", "relative_intensity": null, "raman_active": true, "kinetic_energy": "Cl 51%, Na 47%"}, {"frequency_cm-1": 146, "symmetry": "Bg", "relative_intensity": null, "raman_active": true, "kinetic_energy": "Cl 93%"}, {"frequency_cm-1": 147, "symmetry": "Au (∥ b)", "relative_intensity": 1, "raman_active": false, "kinetic_energy": "Cl 63%, Na 35%"}, {"frequency_cm-1": 149, "symmetry": "Bu (⊥ b)", "relative_intensity": 5, "raman_active": false, "kinetic_energy": "Na 51%, Cl 47%"}, {"frequency_cm-1": 153, "symmetry": "Bg", "relative_intensity": null, "raman_active": true, "kinetic_energy": "Cl 83%"}, {"frequency_cm-1": 153, "symmetry": "Bu (⊥ b)", "relative_intensity": 4, "raman_active": false, "kinetic_energy": "Na 71%, Cl 27%"}, {"frequency_cm-1": 156, "symmetry": "Au (∥ b)", "relative_intensity": 7, "raman_active": false, "kinetic_energy": "Na 69%, Cl 28%"}, {"frequency_cm-1": 159, "symmetry": "Bg", "relative_intensity": null, "raman_active": true, "kinetic_energy": "Na 64%, O 21%"}, {"frequency_cm-1": 168, "symmetry": "Bu (⊥ b)", "relative_intensity": 8, "raman_active": false, "kinetic_energy": "Na 46%, Cl 42%"}, {"frequency_cm-1": 173, "symmetry": "Ag", "relative_intensity": null, "raman_active": true, "kinetic_energy": "O 82%", "motion": "shifts H₂O groups"}, {"frequency_cm-1": 181, "symmetry": "Au (∥ b)", "relative_intensity": 0, "raman_active": false, "kinetic_energy": "O 44%, Na 38%"}, {"frequency_cm-1": 181, "symmetry": "Bg", "relative_intensity": null, "raman_active": true, "kinetic_energy": "O 51%, Cl 23%, Na 20%", "motion": "shifts H₂O groups"}, {"frequency_cm-1": 196, "symmetry": "Bu (⊥ b)", "relative_intensity": 2, "raman_active": false, "kinetic_energy": "Na 75%, Cl 17%"}, {"frequency_cm-1": 197, "symmetry": "Au (∥ b)", "relative_intensity": 0, "raman_active": false, "kinetic_energy": "O 45%, Na 29%, Cl 19%"}, {"frequency_cm-1": 198, "symmetry": "Ag", "relative_intensity": null, "raman_active": true, "kinetic_energy": "O 61%, Cl 31%", "motion": "shifts H₂O groups"}, {"frequency_cm-1": 208, "symmetry": "Bu (⊥ b)", "relative_intensity": 0, "raman_active": false, "kinetic_energy": "O 61%, Cl 17%", "motion": "shifts H₂O groups"}, {"frequency_cm-1": 212, "symmetry": "Au (∥ b)", "relative_intensity": 2, "raman_active": false, "kinetic_energy": "O 46%, Na 44%"}, {"frequency_cm-1": 213, "symmetry": "Bg", "relative_intensity": null, "raman_active": true, "kinetic_energy": "O 58%, Na 20%, Cl 17%", "motion": "shifts H₂O groups"}, {"frequency_cm-1": 232, "symmetry": "Bu (⊥ b)", "relative_intensity": 3, "raman_active": false, "kinetic_energy": "Na 57%, O 40%"}, {"frequency_cm-1": 254, "symmetry": "Ag", "relative_intensity": null, "raman_active": true, "kinetic_energy": "O 78%", "motion": "shifts H₂O groups"}, {"frequency_cm-1": 275, "symmetry": "Au (∥ b)", "relative_intensity": 0, "raman_active": false, "kinetic_energy": "O 56%, Na 32%", "motion": "shifts H₂O groups"}, {"frequency_cm-1": 299, "symmetry": "Bg", "relative_intensity": null, "raman_active": true, "kinetic_energy": "O 49%, Na 39%"}, {"frequency_cm-1": 306, "symmetry": "Bu (⊥ b)", "relative_intensity": 0, "raman_active": false, "kinetic_energy": "O 47%, Na 43%"}, {"frequency_cm-1": 502, "symmetry": "Au (∥ b)", "relative_intensity": 2, "raman_active": false, "kinetic_energy": "H 96%", "motion": "turns H₂O groups"}, {"frequency_cm-1": 514, "symmetry": "Bu (⊥ b)", "relative_intensity": 4, "raman_active": false, "kinetic_energy": "H 94%", "motion": "turns H₂O groups"}, {"frequency_cm-1": 527, "symmetry": "Bg", "relative_intensity": null, "raman_active": true, "kinetic_energy": "H 96%", "motion": "turns H₂O groups"}, {"frequency_cm-1": 534, "symmetry": "Ag", "relative_intensity": null, "raman_active": true, "kinetic_energy": "H 96%", "motion": "turns H₂O groups"}, {"frequency_cm-1": 581, "symmetry": "Ag", "relative_intensity": null, "raman_active": true, "kinetic_energy": "H 99%", "motion": "turns H₂O groups"}, {"frequency_cm-1": 586, "symmetry": "Bu (⊥ b)", "relative_intensity": 3, "raman_active": false, "kinetic_energy": "H 99%", "motion": "turns H₂O groups"}, {"frequency_cm-1": 591, "symmetry": "Bg", "relative_intensity": null, "raman_active": true, "kinetic_energy": "H 99%", "motion": "turns H₂O groups"}, {"frequency_cm-1": 594, "symmetry": "Au (∥ b)", "relative_intensity": 2, "raman_active": false, "kinetic_energy": "H 98%", "motion": "turns H₂O groups"}, {"frequency_cm-1": 687, "symmetry": "Ag", "relative_intensity": null, "raman_active": true, "kinetic_energy": "H 94%", "motion": "turns H₂O groups"}, {"frequency_cm-1": 693, "symmetry": "Bu (⊥ b)", "relative_intensity": 20, "raman_active": false, "kinetic_energy": "H 94%", "motion": "turns H₂O groups"}, {"frequency_cm-1": 699, "symmetry": "Bg", "relative_intensity": null, "raman_active": true, "kinetic_energy": "H 94%", "motion": "turns H₂O groups"}, {"frequency_cm-1": 700, "symmetry": "Au (∥ b)", "relative_intensity": 11, "raman_active": false, "kinetic_energy": "H 94%", "motion": "turns H₂O groups"}, {"frequency_cm-1": 1659, "symmetry": "Bu (⊥ b)", "relative_intensity": 17, "raman_active": false, "kinetic_energy": "H 93%", "motion": "bends H₂O groups"}, {"frequency_cm-1": 1661, "symmetry": "Au (∥ b)", "relative_intensity": 5, "raman_active": false, "kinetic_energy": "H 93%", "motion": "bends H₂O groups"}, {"frequency_cm-1": 1667, "symmetry": "Ag", "relative_intensity": null, "raman_active": true, "kinetic_energy": "H 93%", "motion": "bends H₂O groups"}, {"frequency_cm-1": 1671, "symmetry": "Bg", "relative_intensity": null, "raman_active": true, "kinetic_energy": "H 93%", "motion": "bends H₂O groups"}, {"frequency_cm-1": 3449, "symmetry": "Ag", "relative_intensity": null, "raman_active": true, "kinetic_energy": "H 94%", "motion": "stretches O–H"}, {"frequency_cm-1": 3456, "symmetry": "Au (∥ b)", "relative_intensity": 100, "raman_active": false, "kinetic_energy": "H 94%", "motion": "stretches O–H"}, {"frequency_cm-1": 3456, "symmetry": "Bu (⊥ b)", "relative_intensity": 49, "raman_active": false, "kinetic_energy": "H 95%", "motion": "stretches O–H"}, {"frequency_cm-1": 3459, "symmetry": "Bg", "relative_intensity": null, "raman_active": true, "kinetic_energy": "H 95%", "motion": "stretches O–H"}, {"frequency_cm-1": 3551, "symmetry": "Ag", "relative_intensity": null, "raman_active": true, "kinetic_energy": "H 94%", "motion": "stretches O–H"}, {"frequency_cm-1": 3556, "symmetry": "Au (∥ b)", "relative_intensity": 4, "raman_active": false, "kinetic_energy": "H 95%", "motion": "stretches O–H"}, {"frequency_cm-1": 3566, "symmetry": "Bu (⊥ b)", "relative_intensity": 85, "raman_active": false, "kinetic_energy": "H 94%", "motion": "stretches O–H"}, {"frequency_cm-1": 3572, "symmetry": "Bg", "relative_intensity": null, "raman_active": true, "kinetic_energy": "H 94%", "motion": "stretches O–H"}]}, "structure": {"cell": {"a": 17.054, "b": 5.806, "c": 10.627, "beta": 127.33}, "sites": [["Cs", "4c", 0.25, 0.25, 0], ["Na", "4a", 0, 0, 0], ["Na", "4e", 0, 0.335, 0.25], ["O", "8f", 0.1071, 0.2962, 0.1811], ["H", "8f", 0.1133, 0.4348, 0.1353], ["H", "8f", 0.1755, 0.251, 0.261], ["Cl", "4e", 0, 0.8199, 0.25], ["Cl", "8f", 0.1584, 0.2677, 0.5736]], "relaxed_in": "r²SCAN", "starting_structure": "a measured one from the Crystallography Open Database"}, "ground_state": {"method": "r²SCAN", "program": "dft", "energy_above_hull_meV_per_atom": 0, "magnetic_order": "none"}, "notes_on_the_results": {"notes": ["The second strongest line, at 3566 cm⁻¹, is 85% as strong as the strongest, so a small error could make them change places.", "The Born charges, as means over directions and each element's atoms, are 1.26 for Cs, 1.09 for Na, −1.10 for O, 0.54 for H and −1.14 for Cl. A line's dipole needn't follow from the mean Born charges, since their principal values run from 0.28 to 1.08 for H."]}, "run_times": {"this_property": ["r²SCAN DFPT Γ-point phonons, permittivity and Born charges with their ground state (24 atoms, 24 k-points, further k-points of its own for the field's response): 60 s on 16 vCPUs (Intel Xeon)."]}}